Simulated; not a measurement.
{"formula": "Ga2O3", "space_group": "C2/m", "property": "point defect", "of": {"defect": "P on Ga's site", "site": ["Ga", "4i", 0.0905, 0, 0.2948]}, "method": {"name": "HSE06 supercell at one k-point, with the atoms relaxed from where r²SCAN left them after a search in PBEsol, and corrected for its size, with r²SCAN's changes of energy in a larger supercell of 160 atoms", "program": "VASP 6.6.1, with our DFT code for the band gap and the permittivities, and pydefect 0.10.1 for the correction", "known_error": "This sort of defect wasn't checked systematically, but donors' levels deeper than 0.1 eV were 0.3 eV from measured ones on average, and anion vacancies' 0.5 eV; those tests had no larger supercell and no relaxation in the hybrid. This method failed a later check on impurities of many sorts, though it would have passed without the cases in Ge. It missed 11 of 52 measured levels, and we allowed at most a fifth. With each missed one put at a band edge, it was off by 17% of the gap on average, and a guess of mid-gap by 24%. That leaves out 54 more, which it hadn't settled or hadn't been run for. Of the 33 in hosts other than Ge it missed 2, and was off by 9%, against that guess's 24%."}, "notes": ["Only the nearest neighbours are listed, so longer bonds may be left out. An element's sites are numbered in the order in which the structure lists them.", "The remaining notes are on the crystal's structure and ground state.", "The gap in r²SCAN is typically 20 to 30% too narrow, by our tests."], "caution": "Some of these results are doubtful; see the notes after them.", "values": {"host_band_gap_eV": 4.21, "stable_charges": [2, 1, 0], "further_charges_may_be_stable": true, "transition_levels": [{"charges": "+2/+1", "above_valence_band_eV": 4.09, "below_conduction_band_eV": 0.12, "kind": "shallow donor"}, {"charges": "+1/0", "above_valence_band_eV": 4.18, "below_conduction_band_eV": 0.03, "kind": "shallow donor"}]}, "structure": {"cell": {"a": 12.255, "b": 3.039, "c": 5.808, "beta": 103.81}, "sites": [["Ga", "4i", 0.0905, 0, 0.2948], ["Ga", "4i", 0.3413, 0, 0.1855], ["O", "4i", 0.1642, 0, 0.6092], ["O", "4i", 0.1733, 0, 0.0635], ["O", "4i", 0.4963, 0, 0.7562]], "relaxed_in": "r²SCAN", "starting_structure": "a measured one from the Crystallography Open Database"}, "ground_state": {"method": "r²SCAN", "program": "our DFT code", "energy_above_hull_meV_per_atom": 0, "magnetic_order": "none"}, "notes_on_the_results": {"notes": ["Charges from +2 to 0 were calculated, in a supercell of 80 atoms whose images lie 9.5 Å apart. There, at one mean-value k-point, away from Γ, VASP relaxed 30 defect structures with PBEsol, and then, with r²SCAN, the best at each charge that the defect held. A relaxation stops, often at its first step in the second functional, once it is predicted to gain under 4 meV more in the first or 8 meV in the second, and that gain is counted. One that runs out of steps may have up to 50 meV left. The size correction (after Kumagai and Oba) uses a static permittivity of 10.0 to 12.4 by axis. Each of two sites of Ga had its own search through the charges. The numbers here are for the site Ga1, on which the defect costs least in r²SCAN, to within 0.05 eV, at a charge of +2.", "VASP then relaxed the perfect cell and three of the defect's structures in HSE06, on the same lattice. The perfect cell's atoms moved by up to 0.01 Å, which gained 0.03 eV, and the defect's structures were given the same moves beforehand. The valence-band top is the perfect cell's highest level, moved by r²SCAN's step from its k-point to the true top. The gap of 4.21 eV is HSE06's by our DFT code on r²SCAN's structure, plus the 0.03 eV by which relaxing widened it at the cell's k-point.", "With r²SCAN, VASP also relaxed the states that are stable or nearly so in a larger supercell, of 160 atoms whose images lie 12.2 Å apart, and corrected them likewise. That changed their energies by +0.04 eV at +2. HSE06 wasn't run in that cell, and its energies at those charges are given the same changes.", "As the Fermi level rises through the gap, the defect's charge goes from +2 to +1, then 0. (+2/+1) is shallow: no deeper state of its electron was found, and a hydrogen-like model with a calculated band mass of 0.26 free-electron masses binds it by roughly 0.12 eV. (+1/0) is shallow: no deeper state of its electron was found, and a hydrogen-like model with a calculated band mass of 0.26 free-electron masses binds it by roughly 0.03 eV. No negative state was found to be stable in the gap.", "Counting from the valence-band top, the study from r²SCAN's energies, in HSE06's gap of 4.18 eV on r²SCAN's structure, has (+2/+1) shallow, about 0.12 eV from the conduction-band bottom by a hydrogen-like model; (+1/0) shallow, about 0.03 eV from the conduction-band bottom by a hydrogen-like model.", "At a charge of +2, it has 4 O at 1.55 Å, where Ga had 4 O at 1.83 to 1.86 Å.", "In HSE06 some of the charge is in a band at a charge of +1, so that state is left out.", "The defect's own relaxation in HSE06 gained 0.03 eV at +2 and 0.04 eV at 0.", "No run was made at a negative charge, since the search stops where PBEsol shows no level of the defect's own for more electrons, so such a state isn't ruled out.", "The levels on the other site are only for information, and are from r²SCAN's energies in the first supercell, counted from HSE06's valence-band top. On Ga2 it costs 2.43 eV more in mid-gap, and has (+2/+1) at 3.27 eV; (+1/0) unsettled at 3.75 eV.", "These further numbers aren't settled. A state at a charge of +1 isn't counted, since some of the charge is in a band. If it is counted, then by HSE06's own states, at +2, +1 and 0, (+2/+1) lies 0.17 eV inside the conduction band. The energy of so spread an electron depends on the cell. At its one k-point, the perfect crystal's lowest empty level lies 0.88 eV above the conduction-band bottom, and the electron gains up to 0.16 eV by exchange with itself.", "A shallow level's depth isn't the hybrid's own, since the model takes its mass and permittivity from the study in r²SCAN. HSE06 often makes so wide a gap too narrow, by a few tenths of an eV or, in the widest, by over 2 eV, so levels may lie further from one edge or both than is given, and one just inside the true gap may be missed.", "The functionals r²SCAN and HSE06 agree that this defect can turn positive (a donor level), and that it is stable at a charge of +2, +1 and 0. A level counts here however deep it is, and needn't dope the crystal. Further charges may be stable in each. Of the levels that can be compared, (+2/+1) differs most: r²SCAN and HSE06 make it shallow by the same hydrogen-like model, and differ by under 1% of the gap. These results aren't independent: the hybrid starts from r²SCAN's structures and spins and tries no other charge, and r²SCAN takes HSE06's band edges. The defect wasn't calculated in DD-RSH-CAM.", "Across a series of dopants on Ga's site in this crystal, r²SCAN and HSE06 agree on the trend of the levels that both give as values. Among 8 dopants, 25 pairs of those levels have the same charges and lie at least 5% of the gap apart in some functional, and both put 25 of these pairs in the same order. That leaves out any level that one of them doesn't settle, on which they may agree less. On whether a dopant can turn positive, negative, both or neither anywhere in the gap, they agree for 9 of the 10 whose stable charges both give. DD-RSH-CAM has too few of those levels to be compared."]}, "run_times": {"this_property": ["Our DFT code, r²SCAN single point (10 atoms, 96 k-points): 14 s on 4 vCPUs (Intel Xeon).", "Our DFT code, HSE06 single point with band energies (10 atoms, 72 k-points, bands at 5 k-points): 32 s on 16 vCPUs (Intel Xeon).", "Our DFT code, r²SCAN single point with band energies (10 atoms, 200 k-points, bands at 4 k-points): 5 s on 4 vCPUs (Intel Xeon).", "Our DFT code, r²SCAN DFPT Γ-point phonons, permittivity and Born charges with their ground state (10 atoms, 96 k-points, further k-points of its own for the field's response): 20 s on 16 vCPUs (Intel Xeon).", "pydefect, finite-size charge corrections, 20 runs: 1 to 3 s each on 4 vCPUs (AMD EPYC), summing to 40 s.", "Its runs, timed or not, include those on the perfect crystal, and the semilocal search for the defect's structures."]}}